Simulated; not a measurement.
{"formula": "YMgInS4", "space_group": "Imma", "property": "point defect", "of": {"defect": "Mg vacancy"}, "method": {"name": "DD-RSH-CAM supercell at one k-point, with the atoms held where r²SCAN left them after a search in PBEsol, and corrected for its size", "program": "VASP 6.6.1, with our DFT code for the band gap and the permittivities, and pydefect 0.10.1 for the correction"}, "notes": ["Charges from +4 to −2 were calculated, in a supercell of 56 atoms whose images lie 11.0 Å apart. There, at one mean-value k-point, away from Γ, VASP relaxed 32 defect structures with PBEsol, and then, with r²SCAN, the best at each charge that the defect held. A relaxation stops, often at its first step in the second functional, once it is predicted to gain under 4 meV more in the first or 8 meV in the second, and that gain is counted. One that runs out of steps may have up to 50 meV left. The size correction (after Kumagai and Oba) uses a static permittivity of 12.4 to 12.7 by axis.", "The remaining notes are on the crystal's structure and ground state.", "The gap in r²SCAN is typically 20 to 30% too narrow, by our tests."], "caution": "Some of these results are doubtful; see the notes after them.", "values": {"host_band_gap_eV": 2.22, "stable_charges": [4, 2, 0, -2], "further_charges_may_be_stable": true, "transition_levels": [{"charges": "+4/+2", "above_valence_band_eV": null, "below_conduction_band_eV": null}, {"charges": "+2/0", "above_valence_band_eV": 0.97, "below_conduction_band_eV": 1.24}, {"charges": "0/-2", "above_valence_band_eV": 1.72, "below_conduction_band_eV": 0.5}]}, "structure": {"cell": {"a": 7.718, "b": 7.772, "c": 10.917}, "sites": [["Y", "4a", 0, 0, 0], ["Mg", "4c", 0.25, 0.25, 0.25], ["In", "4e", 0, 0.25, 0.6317], ["S", "8h", 0, 0.0213, 0.2485], ["S", "8i", 0.2446, 0.25, 0.0089]], "relaxed_in": "r²SCAN", "starting_structure": "a calculated one from the Alexandria database"}, "ground_state": {"method": "r²SCAN", "program": "our DFT code", "energy_above_hull_meV_per_atom": 28, "magnetic_order": "none"}, "notes_on_the_results": {"notes": ["VASP then ran DD-RSH-CAM on seven of the defect's structures and on the perfect cell, with the atoms held. Those are the states that were stable in r²SCAN or might become so, and the hybrid hasn't tested any other charge. The valence-band top is the perfect cell's highest level, moved by r²SCAN's step from its k-point to the true top, and the gap of 2.2 eV is DD-RSH-CAM's by our DFT code. DD-RSH-CAM's share of exact exchange falls from 100% at short range to 18% at long range, which is the inverse of the crystal's electronic permittivity, and is half way between at 0.4 Å.", "A hybrid can put a charge's structures and spins in another order than r²SCAN does, and tends to favour bonds between anions. So any other one that r²SCAN had relaxed was to be repeated too, if by r²SCAN's differences of energy it would come within 0.2 eV of being stable in DD-RSH-CAM, within 0.5 eV at a charge that DD-RSH-CAM hadn't yet run, or within 0.8 eV where it has more such bonds than r²SCAN's choice. None came so near.", "As the Fermi level rises through the gap, the defect's charge goes from +4 to +2, then 0, then −2. (+2/0) lies 0.97 eV above the valence-band top and 1.24 eV below the conduction-band bottom. It takes more than one electron at once, and there the charge +1 lies at most 0.97 eV higher (which is what a free hole adds to the charge of 0), so the size of any negative U isn't known. (0/−2) lies 1.72 eV above the valence-band top and 0.50 eV below the conduction-band bottom. It takes more than one electron at once (negative U), and there the charge −1 lies 0.58 eV higher.", "At a charge of −2, its 6 nearest S (at first 2.63 Å away) move about 0.1 Å outwards. At a charge of 0, one S atom nearby moves 1.0 Å, and then has 1 S at 2.07 Å, while one other S atom moves 0.9 Å. At a charge of +2, one S atom nearby moves 2.3 Å, into the empty site, and then has 2 S at 2.06 to 2.13 Å. At a charge of +4, one S atom nearby moves 3.1 Å, into the empty site, and then has 3 S at 2.11 to 2.16 Å.", "At a charge of +4, DD-RSH-CAM leaves a force of 0.8 eV/Å, net of any in the perfect cell, on an atom, so that state might gain up to some tenths of an eV by relaxing.", "At a charge of 0 at least one starting structure didn't settle, or rearranged the whole cell, and is left out. At a charge of 0 or above, the vacancy's holes can bond the anions around it in many ways. So further starting structures brought those anions together, or moved one towards the empty site. The most promising new structures, if any, were also relaxed in r²SCAN, and count where it finds them clearly lower. A still lower one isn't ruled out.", "At a charge of +4 it has in effect become S on Mg's site beside a vacancy of S. No barrier to that change was calculated, so a plain vacancy may persist, with other levels. Only the nearest neighbours are listed, so longer bonds may be left out.", "The study in r²SCAN has these doubts, which the hybrid hasn't tested. With the Fermi level at the valence-band top, In on Mg's site and a distant vacancy of In together may cost less, so there this vacancy may turn into such a pair.", "Separate calculations, on this crystal or similar ones, suggest that, at a charge of +4, +3 or +2, the vacancy may have a lower structure than this search found. So the values that this is estimated to change most aren't given, and others may be off by some tenths of an eV. The other values and notes are for the structures that were found, which may persist behind a barrier that wasn't calculated."], "on_the_method": {"known_error": "This sort of defect wasn't checked systematically, but donors' levels deeper than 0.1 eV were 0.4 eV from measured ones on average, and anion vacancies' 0.2 eV."}}, "run_times": {"this_property": ["Our DFT code, r²SCAN DFPT permittivity and Born charges with their ground state (14 atoms, 4×4×4 k-mesh, 5×5×5 k-mesh for the density and further k-points of its own for the field's response): 59 s on 16 vCPUs (AMD EPYC).", "Our DFT code, RPA@r²SCAN dielectric matrix at one q-point with its ground state (14 atoms, 1 k-point, 1,366 empty bands, 150 eV screening cutoff): 19 s on 16 vCPUs (Intel Xeon).", "Our DFT code, DD-RSH-CAM single point (14 atoms, 48 k-points): 1.8 min on 16 vCPUs (Intel Xeon).", "Our DFT code, r²SCAN single point (14 atoms, 3×3×3 k-mesh): 11 s on 4 vCPUs (Intel Xeon).", "Our DFT code, HSE06 single point (14 atoms, 48 k-points): 53 s on 16 vCPUs (Intel Xeon).", "Our DFT code, r²SCAN single point with band energies (14 atoms, 4×4×4 k-mesh, bands at 4 k-points): 18 s on 4 vCPUs (Intel Xeon).", "Our DFT code, r²SCAN DFPT Γ-point phonons, permittivity and Born charges with their ground state (14 atoms, 4×4×4 k-mesh, 5×5×5 k-mesh for the density and further k-points of its own for the field's response): 68 s on 16 vCPUs (AMD EPYC).", "pydefect, finite-size charge corrections, 40 runs: 2 to 3 s each on 4 vCPUs, summing to 86 s.", "Its runs, timed or not, include those on the perfect crystal, and the semilocal search for the defect's structures."]}}